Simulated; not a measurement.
{"material": "amorphous Si₀.₆Ta₀.₄O₁.₈₉N₀.₂₁ on GaN", "family": "amorphous insulators on GaN and silicon carbide", "design": {"channel": "GaN", "host": "Si", "guest": "Ta", "share": 0.4, "nitrogen": 0.1}, "what": "one cell of amorphous Si₀.₆Ta₀.₄O₁.₈₉N₀.₂₁", "formula": "Ta14N8O65Si21", "method": "Quenched from the melt with the learned potential PET-MAD, which also gave the vibrations, and relaxed with its cell in r²SCAN (our DFT code). The gap with vibrations is from one snapshot, so its difference from the gap at rest is noisy. A gap is at Γ. It passes over one filled level for every 20 anions, and up to as many empty ones that are spread over fewer than ten atoms. The optical permittivity is from r²SCAN in VASP.", "check_against_measurements": {"summary": "Barriers for holes were compared with 18 photoemission values from three groups, mostly of simple oxides on GaN. A change of insulator within one group's values was 0.63 eV off, against 1.03 eV for predicting no change, but among the metal oxides alone it was hardly better than predicting no change. Barriers for electrons failed the same check (1.6 eV off, no better than no change), and oxynitrides, the interface's own dipole and the other properties are unchecked.", "properties": {"barrier for holes": {"bar": "missed, with an error in a change of 0.63 eV, where 0.5 was allowed and predicting no change gives 1.03", "least_change_taken_as_resolved": "0.65 eV"}}, "failed": {"barrier for electrons": "an error in a change of 1.63 eV, against a bar of 0.50 and 1.60 for predicting no change"}}, "known_limit": "Against 12 measured cases on GaN and SiC, ten of this method's conduction edges were within about 0.8 eV, as often high as low. MgO's was about 3 eV too low, and that of an oxide of Al and Ti 1.5 eV too high. So a change in the barrier for electrons between insulators was no better than predicting none.", "caveats": ["By our own rule, a cell is partly crystallised if its cations' strongest Bragg peak is over half a perfect crystal's. Glassy ones have 0.15 to 0.4 of it, and some lie between.", "The hybrid's gaps of these glasses can miss those of real films by about 2 eV either way. Silica's is 9.9 eV against a measured 8.9 (Afanas'ev and Stesmans, 2000), and MgO's barriers on GaN are 2.3 eV for holes and 0.1 for electrons, against a measured 1.2 and 2.8 (Supardan and colleagues, 2019)."], "quench_ps": 13.8, "partly_crystallised": false, "density_g_cm3": 4.346, "optical_permittivity_zz": 3.029, "gap_ev": {"r2scan": 3.462, "hse06": 4.41, "dielectric_dependent_pbe0": 5.863, "dielectric_dependent_pbe0_with_vibrations": 6.048}, "cations": {"Si": {"anions_around": 4.0, "median_bond_angstrom": 1.626}, "Ta": {"anions_around": 5.286, "median_bond_angstrom": 1.93}}, "largest_force_left_ev_angstrom": 0.054, "structure_from_learned_potential": {"lattice_angstrom": [[11.786, 0.0, 0.0], [0.0, 11.786, 0.0], [0.0, 0.0, 11.786]], "sites_fractional": [["O", 0.2384, 0.8111, 0.2549], ["Si", 0.0668, 0.664, 0.4501], ["O", 0.4603, 0.4006, 0.8645], ["O", 0.8106, 0.3249, 0.715], ["Si", 0.5636, 0.1409, 0.7219], ["Si", 0.5272, 0.4864, 0.7766], ["O", 0.2327, 0.6956, 0.7968], ["O", 0.4373, 0.0142, 0.5389], ["Si", 0.4288, 0.6618, 0.6198], ["O", 0.7355, 0.731, 0.263], ["O", 0.22, 0.5202, 0.1583], ["O", 0.4299, 0.1693, 0.6945], ["Si", 0.0002, 0.1414, 0.5222], ["O", 0.9363, 0.6177, 0.465], ["O", 0.271, 0.9944, 0.6798], ["O", 0.6543, 0.947, 0.2111], ["Si", 0.3677, 0.7697, 0.2547], ["Si", 0.6819, 0.4105, 0.3761], ["N", 0.5765, 0.0111, 0.7704], ["N", 0.3908, 0.618, 0.9873], ["O", 0.5496, 0.1678, 0.1828], ["O", 0.2336, 0.3339, 0.008], ["O", 0.8941, 0.5122, 0.6705], ["O", 0.1129, 0.8445, 0.6875], ["O", 0.2328, 0.2459, 0.2101], ["Si", 0.1868, 0.109, 0.8875], ["Ta", 0.7489, 0.8839, 0.3314], ["O", 0.7363, 0.842, 0.4902], ["N", 0.0904, 0.6447, 0.5973], ["O", 0.2578, 0.1714, 0.5605], ["N", 0.8861, 0.9417, 0.3037], ["O", 0.2537, 0.9161, 0.4482], ["O", 0.2549, 0.4994, 0.8881], ["Ta", 0.7226, 0.1723, 0.4741], ["Ta", 0.94, 0.3756, 0.792], ["Ta", 0.9127, 0.2312, 0.0606], ["O", 0.6992, 0.8118, 0.772], ["O", 0.7517, 0.5879, 0.0769], ["O", 0.7662, 0.1589, 0.0863], ["O", 0.0397, 0.3144, 0.1192], ["Ta", 0.1908, 0.2895, 0.6561], ["O", 0.004, 0.1294, 0.3871], ["Si", 0.3273, 0.6115, 0.8529], ["O", 0.0546, 0.0396, 0.5973], ["O", 0.3576, 0.6353, 0.2838], ["O", 0.8632, 0.1543, 0.5448], ["O", 0.9429, 0.2527, 0.8996], ["O", 0.3071, 0.3831, 0.6013], ["Ta", 0.7448, 0.4683, 0.9743], ["Si", 0.1857, 0.7295, 0.6695], ["O", 0.4489, 0.2107, 0.9725], ["O", 0.7428, 0.4069, 0.5016], ["Ta", 0.4002, 0.8606, 0.5075], ["Si", 0.9423, 0.627, 0.6066], ["O", 0.865, 0.7306, 0.6483], ["O", 0.6943, 0.0401, 0.4066], ["Ta", 0.4046, 0.4116, 0.4698], ["Ta", 0.3153, 0.469, 0.0404], ["O", 0.7224, 0.9723, 0.9795], ["Si", 0.6888, 0.6193, 0.1994], ["O", 0.4438, 0.8247, 0.3571], ["O", 0.355, 0.0957, 0.1342], ["Ta", 0.6449, 0.06, 0.1059], ["Ta", 0.3992, 0.2361, 0.2184], ["O", 0.1024, 0.0254, 0.8189], ["N", 0.5254, 0.7676, 0.588], ["O", 0.2957, 0.4456, 0.3623], ["Ta", 0.7002, 0.7604, 0.6204], ["Si", 0.5369, 0.2968, 0.9159], ["O", 0.0878, 0.3919, 0.738], ["O", 0.6251, 0.3591, 0.0011], ["Si", 0.1661, 0.8783, 0.3499], ["O", 0.1385, 0.5928, 0.3578], ["O", 0.0736, 0.7945, 0.4088], ["O", 0.5489, 0.4233, 0.4016], ["Si", 0.4853, 0.7073, 0.0515], ["Si", 0.1333, 0.9774, 0.6924], ["O", 0.1311, 0.148, 0.008], ["Si", 0.2487, 0.5527, 0.2895], ["Si", 0.3503, 0.0885, 0.6169], ["Si", 0.4021, 0.0845, 0.0075], ["O", 0.8303, 0.3656, 0.0715], ["O", 0.2126, 0.2107, 0.7939], ["O", 0.5159, 0.0061, 0.0066], ["O", 0.1098, 0.9786, 0.2779], ["Si", 0.1612, 0.2561, 0.0942], ["O", 0.6924, 0.603, 0.5969], ["N", 0.6662, 0.5056, 0.8223], ["Ta", 0.7232, 0.4565, 0.658], ["O", 0.7085, 0.507, 0.2814], ["N", 0.4346, 0.5963, 0.7517], ["O", 0.6286, 0.1766, 0.601], ["O", 0.4203, 0.7981, 0.133], ["Si", 0.9873, 0.0404, 0.2803], ["O", 0.9634, 0.1134, 0.167], ["O", 0.4257, 0.56, 0.5243], ["O", 0.0572, 0.2589, 0.5674], ["O", 0.4153, 0.3787, 0.1395], ["O", 0.5618, 0.6368, 0.1464], ["O", 0.3064, 0.0467, 0.9179], ["O", 0.5581, 0.4202, 0.6552], ["Ta", 0.6221, 0.9064, 0.8775], ["O", 0.8898, 0.4822, 0.8963], ["O", 0.549, 0.7785, 0.954], ["O", 0.4103, 0.258, 0.374], ["O", 0.6064, 0.2345, 0.816], ["O", 0.7092, 0.2761, 0.3469], ["N", 0.3086, 0.7425, 0.5924]]}, "structure_after_r2scan": {"lattice_angstrom": [[11.98, -0.052, -0.358], [-0.052, 12.518, 0.095], [-0.358, 0.095, 10.904]], "sites_fractional": [["O", 0.2505, 0.8637, 0.2256], ["Si", 0.0591, 0.683, 0.4301], ["O", 0.4585, 0.3791, 0.8504], ["O", 0.7925, 0.3302, 0.622], ["Si", 0.5808, 0.134, 0.7409], ["Si", 0.5141, 0.4629, 0.7529], ["O", 0.238, 0.6826, 0.7974], ["O", 0.448, 0.0164, 0.5356], ["Si", 0.4363, 0.6659, 0.6162], ["O", 0.7592, 0.7082, 0.2308], ["O", 0.2081, 0.5428, 0.1459], ["O", 0.452, 0.1637, 0.7002], ["Si", 0.0097, 0.1345, 0.5111], ["O", 0.9231, 0.6729, 0.4471], ["O", 0.2924, 0.9998, 0.6817], ["O", 0.6423, 0.9239, 0.2651], ["Si", 0.3541, 0.7838, 0.2519], ["Si", 0.6689, 0.4374, 0.3725], ["N", 0.5859, 0.0138, 0.8044], ["N", 0.3879, 0.6042, 0.9889], ["O", 0.547, 0.1706, 0.225], ["O", 0.1809, 0.36, 0.0228], ["O", 0.903, 0.5532, 0.6582], ["O", 0.142, 0.8535, 0.6954], ["O", 0.2351, 0.2525, 0.222], ["Si", 0.2092, 0.1161, 0.888], ["Ta", 0.7591, 0.8359, 0.3287], ["O", 0.7257, 0.8375, 0.496], ["N", 0.0869, 0.675, 0.5884], ["O", 0.2785, 0.1714, 0.5535], ["N", 0.8816, 0.9153, 0.304], ["O", 0.2576, 0.9154, 0.4561], ["O", 0.2607, 0.4845, 0.8652], ["Ta", 0.7465, 0.1948, 0.4936], ["Ta", 0.9073, 0.2829, 0.7457], ["Ta", 0.8935, 0.1937, 0.0608], ["O", 0.7148, 0.836, 0.813], ["O", 0.7616, 0.5653, 0.042], ["O", 0.7563, 0.1663, 0.1341], ["O", 0.0204, 0.2606, 0.1413], ["Ta", 0.199, 0.278, 0.6338], ["O", 0.952, 0.1123, 0.3772], ["Si", 0.3316, 0.5951, 0.8424], ["O", 0.0767, 0.0363, 0.5792], ["O", 0.3059, 0.6723, 0.3017], ["O", 0.8973, 0.1656, 0.59], ["O", 0.8974, 0.1877, 0.8826], ["O", 0.2861, 0.3893, 0.5874], ["Ta", 0.7441, 0.435, 0.9596], ["Si", 0.1967, 0.7383, 0.6665], ["O", 0.4578, 0.207, 0.9922], ["O", 0.7152, 0.4966, 0.4956], ["Ta", 0.4078, 0.8674, 0.52], ["Si", 0.9428, 0.6688, 0.6017], ["O", 0.8695, 0.7577, 0.6618], ["O", 0.717, 0.0993, 0.3735], ["Ta", 0.4138, 0.4314, 0.4697], ["Ta", 0.2951, 0.4674, 0.0393], ["O", 0.7198, 0.9756, 0.047], ["Si", 0.7034, 0.604, 0.1671], ["O", 0.4399, 0.8288, 0.3623], ["O", 0.3557, 0.106, 0.1621], ["Ta", 0.65, 0.0626, 0.1865], ["Ta", 0.3978, 0.2457, 0.2317], ["O", 0.1237, 0.0354, 0.814], ["N", 0.5297, 0.7737, 0.608], ["O", 0.2905, 0.4697, 0.3573], ["Ta", 0.7014, 0.7759, 0.6554], ["Si", 0.5363, 0.2911, 0.9249], ["O", 0.0505, 0.3163, 0.7192], ["O", 0.6197, 0.3612, 0.0179], ["Si", 0.1746, 0.8928, 0.338], ["O", 0.1083, 0.5881, 0.3511], ["O", 0.0925, 0.7939, 0.3675], ["O", 0.5353, 0.4406, 0.3617], ["Si", 0.4814, 0.6977, 0.0434], ["Si", 0.1574, 0.9793, 0.6883], ["O", 0.1506, 0.1575, 0.0069], ["Si", 0.2263, 0.5686, 0.291], ["Si", 0.3692, 0.0898, 0.6155], ["Si", 0.4147, 0.0871, 0.0362], ["O", 0.8416, 0.3403, 0.0444], ["O", 0.2374, 0.2136, 0.7919], ["O", 0.5231, 0.0112, 0.0593], ["O", 0.0999, 0.9932, 0.2957], ["Si", 0.1486, 0.2563, 0.1032], ["O", 0.695, 0.6296, 0.6676], ["N", 0.6549, 0.4668, 0.8003], ["Ta", 0.7602, 0.4876, 0.6637], ["O", 0.7161, 0.4985, 0.2553], ["N", 0.4374, 0.5807, 0.7438], ["O", 0.6542, 0.1526, 0.6171], ["O", 0.4211, 0.7772, 0.1329], ["Si", 0.9678, 0.0164, 0.2759], ["O", 0.9456, 0.0638, 0.1373], ["O", 0.4366, 0.5808, 0.5042], ["O", 0.0833, 0.2425, 0.5097], ["O", 0.3984, 0.3752, 0.1309], ["O", 0.5756, 0.6306, 0.1264], ["O", 0.3225, 0.051, 0.931], ["O", 0.5107, 0.4067, 0.6189], ["Ta", 0.626, 0.9144, 0.9237], ["O", 0.8562, 0.4083, 0.8236], ["O", 0.5362, 0.7838, 0.9502], ["O", 0.4092, 0.28, 0.3956], ["O", 0.62, 0.2294, 0.8371], ["O", 0.7111, 0.3134, 0.3894], ["N", 0.3186, 0.746, 0.5936]]}, "run_times": ["r²SCAN and HSE06 on the channel's crystal in our DFT code (4 atoms): 11 s on 16 vCPUs (Intel Xeon).", "melt, quench and vibrations of the glass with PET-MAD, 6 runs (108 atoms): 1,920 to 2,164 s each on 4 vCPUs (AMD EPYC).", "r²SCAN relaxation of the glass in our DFT code, 6 runs (108 atoms): 183 to 544 s each on 16 vCPUs (AMD EPYC, Intel Xeon).", "levels of the glass in our DFT code, once with HSE06 and twice with dielectric-dependent PBE0, 6 runs (108 atoms): 189 to 518 s each on 16 vCPUs (AMD EPYC, Intel Xeon).", "melt and quench of the insulator on the channel with PET-MAD, 10 runs (291 atoms): 767 to 2,018 s each on 16 vCPUs (AMD EPYC, Intel Xeon).", "r²SCAN relaxation of the stack in our DFT code, 10 runs (381 atoms): 426 to 1,284 s each on 16 vCPUs (AMD EPYC, Intel Xeon)."]}